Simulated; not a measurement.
{"material": "amorphous La₄₃Al₃₇Hf₂₀ oxide", "nominal_atomic_percent": {"Al": 14.23, "Hf": 7.69, "La": 16.54, "O": 61.54}, "how_its_cells_were_made": "The learned potential PET-MAD-S 1.6 cooled 6 melts of about 98 atoms (starting temperature 3600 to 4400 K) at 79 to 97 K/ps, with its pressure corrected to DFT's, to 45% of their starting temperature, and then to 300 K in a few ps. VASP, in r²SCAN+rVV10 without spin, then relaxed each glass's atoms and volume at 0 K. Springs kept the hot anions from pairing. So fast a quench leaves more disorder than a real glass has, and the composition may really crystallise or unmix.", "cell": "Number 6 of 6. One cell's values scatter about the glass's.", "atoms_in_the_cell": {"Al": 14, "Hf": 7, "La": 18, "O": 62}, "structure": {"method": "A learned potential's quench, last relaxed in r²SCAN+rVV10 by our DFT code.", "cubic_cell_side_angstrom": 11.303, "positions_angstrom": {"Al": [[10.12, 7.58, 1.16], [10.68, 3.72, 3.73], [9.66, 5.57, 7.28], [10.74, 8.2, 7.61], [6.2, 0.43, 0.5], [1.61, 4.96, 4.64], [8.01, 10.78, 6.0], [3.28, 10.71, 1.38], [7.46, 6.88, 9.14], [9.77, 3.36, 0.87], [3.55, 2.14, 11.28], [2.36, 7.56, 6.63], [7.76, 2.75, 9.97], [0.1, 10.73, 8.73]], "Hf": [[4.9, 4.9, 10.09], [4.84, 4.04, 3.94], [10.35, 0.09, 4.54], [2.31, 1.97, 3.69], [1.95, 5.11, 8.09], [3.2, 10.89, 9.51], [10.65, 5.89, 10.11]], "La": [[2.09, 7.87, 10.27], [0.47, 2.34, 10.02], [3.64, 2.25, 7.14], [4.3, 7.45, 3.66], [0.02, 11.08, 1.23], [5.09, 11.23, 4.02], [2.09, 4.97, 1.23], [6.47, 4.5, 6.98], [10.48, 2.57, 6.84], [5.61, 8.22, 0.12], [11.18, 7.59, 4.37], [5.33, 8.99, 7.52], [7.55, 7.35, 5.14], [7.58, 5.53, 1.57], [7.86, 2.14, 3.29], [8.0, 9.65, 2.5], [8.31, 10.56, 9.6], [1.85, 10.63, 6.12]], "O": [[6.49, 6.13, 10.46], [9.16, 6.59, 0.08], [1.65, 9.88, 8.76], [8.85, 9.58, 4.91], [6.52, 0.59, 2.2], [0.78, 1.14, 4.87], [9.81, 9.29, 0.98], [9.46, 0.45, 6.3], [4.28, 9.54, 2.18], [2.86, 3.7, 4.92], [4.37, 0.53, 0.37], [11.07, 4.93, 8.12], [6.66, 4.04, 3.09], [6.52, 7.54, 2.31], [1.67, 6.38, 3.52], [2.23, 10.19, 0.08], [3.07, 1.62, 9.64], [3.99, 5.34, 2.67], [9.24, 2.43, 9.01], [6.04, 8.95, 4.95], [1.05, 3.57, 3.11], [9.41, 7.3, 2.8], [7.11, 0.46, 4.84], [7.0, 1.2, 10.45], [10.91, 4.23, 11.21], [0.39, 6.99, 0.59], [1.97, 5.93, 6.15], [0.04, 7.49, 9.08], [7.16, 10.39, 7.46], [8.14, 3.51, 0.25], [8.67, 4.47, 6.4], [2.93, 7.14, 8.21], [3.33, 0.87, 5.17], [9.77, 7.17, 6.52], [2.28, 0.32, 2.47], [2.0, 2.62, 0.57], [10.87, 0.03, 10.24], [1.62, 3.21, 7.65], [5.58, 5.86, 4.96], [3.87, 6.42, 11.1], [3.96, 4.51, 8.35], [10.11, 9.72, 8.13], [4.36, 9.31, 9.75], [0.82, 8.41, 6.53], [9.89, 2.32, 4.46], [4.52, 3.56, 0.11], [6.46, 3.71, 9.21], [11.15, 4.82, 5.01], [9.45, 0.15, 2.8], [8.92, 5.98, 8.86], [3.89, 11.08, 7.64], [10.49, 1.81, 0.84], [7.18, 8.53, 9.55], [6.92, 10.14, 0.35], [6.7, 6.88, 7.49], [9.54, 4.11, 2.45], [1.55, 5.36, 10.02], [5.41, 3.01, 5.69], [0.32, 9.87, 4.17], [4.22, 2.28, 3.06], [3.4, 8.63, 5.73], [0.62, 0.77, 7.76]]}}, "density": {"method": "The volume that VASP's r²SCAN+rVV10 gave after the learned potential's quench.", "known_error": "It was 4% from the measured density (root mean square) in 45 oxide glasses and dense films.", "g_per_cm3": 5.89}, "thermal_conductivity": {"method": "Calculated by the harmonic theory of Allen and Feldman, in r²SCAN+rVV10 without spin, by our plane-wave PAW DFT code. That relaxed the cell's atoms again at its volume, to 0.003 eV/Å, and found its force constants by perturbation theory, at 500 eV and Γ. They were interpolated to 4×4×4 wavevectors, with the long-ranged forces of the Born charges. A mode's diffusivity sums its couplings to the others by the heat flux, and we gave that sum's delta function a Gaussian's standard deviation of 1 meV, which is four spacings of the lower half of the modes. The modes have Bose–Einstein statistics, and the structure is frozen at every temperature. Anharmonicity, the long free paths of sound waves, any electrons' heat and a film's interfaces are left out.", "known_error": "It usually reads low, and it failed its check on films. For about 55 bulk oxide glasses at room temperature, it gave a median 0.8 of the measured value, and 0.65 to 1.1 for eight in ten. About a quarter of those were measured as diffusivities, which we multiplied by our own heat capacities. For 19 oxide and nitride films the median was 0.8 too, but that range was 0.5 to 1.6, and it predicted the changes between one laboratory's films no better than assuming none. In–Zn and In–Ga–Zn oxides read 0.45 to 0.75, and no oxide of Hf or Zr could be checked. Other temperatures are nearly unchecked, and the cold values can be much lower still, as Si₃N₄'s was at 100 K.", "at_300_k_w_per_m_k": 0.741, "along_x_y_and_z_at_300_k_w_per_m_k": [0.751, 0.762, 0.712], "by_temperature_w_per_m_k": {"100 K": 0.393, "150 K": 0.532, "200 K": 0.628, "250 K": 0.695, "300 K": 0.741, "400 K": 0.799, "500 K": 0.83, "600 K": 0.849}}, "dielectric_response": {"method": "Perturbation theory in r²SCAN+rVV10 by our DFT code, on a shifted 2×2×2 mesh, with the ions' part from the harmonic modes at Γ. One soft mode can dominate that part in a cell.", "known_error": "These weren't themselves checked against measurements. In 356 oxide cells both constants were a median 2% above those of a method in VASP, whose static constant erred by about 25% against measured oxides. That one was 1.6 to 1.8 times too high for five of nine films with much La or Zr, and only 0.4 to 0.6 of the four highest measured constants, those of Nb₂O₅, SrTa₂O₆, LaLuO₃ and a bismuth borate.", "electronic_dielectric_constant": 3.75, "static_dielectric_constant": 20.0, "mean_born_charges_e": {"Al": 2.69, "Hf": 4.52, "La": 4.06, "O": -2.3}}, "run_times": ["r²SCAN+rVV10 relaxation, perturbation theory with a field and Allen–Feldman sums in our DFT code (101 atoms): 663 s on 16 vCPUs (AMD EPYC)."]}